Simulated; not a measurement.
{"formula": "Bi2GeO5", "space_group": "Cmc2_1", "property": "lattice thermal conductivity", "of": {"temperature_K": 300}, "method": {"name": "the phonons' Boltzmann equation with three-phonon, four-phonon and isotope scattering, and wave-like tunnelling between branches, on forces from r²SCAN", "program": "The DFT code, phono3py 4.13 and FourPhonon 1.3, with our own scripts for the force constants", "known_error": "In our test of r²SCAN near 300 K on 7 crystals with such strongly damped phonons, it was typically a factor of 1.4 from the measured value, and mostly too low."}, "notes": ["The crystal is taken as perfectly ordered, and any mixing of its elements on one kind of site, as in a solid solution, would usually lower the conductivity, and greatly if their masses differ widely.", "The conductivity is a mean over directions, for the perfect lattice as it is at 0 K, whether or not that survives to this temperature.", "The force constants were fitted to the forces in 86 randomly displaced supercells, with Born charges found by perturbation theory with r²SCAN.", "The strongest bonds set the cubic forces' share, which says little of a loosely held atom.", "The carriers' medians are weighted by the heat that each mode carries, and that of the free path needn't be the product of the other two. These medians follow whichever modes still carry the heat, so more scattering can raise them.", "Branches are counted from the lowest at each wavevector.", "The phonons' mesh has 486 wavevectors, and a listed mode's share of the heat is that of all its equivalent wavevectors together. The modes nearest Γ also stand for the longer waves that the mesh misses, so their shares, and those of the lowest frequencies, depend on the mesh. The four-phonon rates are sampled at random, so the lifetime and share of a mode that is scattered mostly that way can be far off.", "Tunnelling between branches is in the conductivity, and is left out of the shares of the heat and of the medians. Tunnelling isn't calculated again for any figure in grains, with one isotope or without four-phonon scattering.", "The grains' walls are taken to scatter every phonon.", "Wavevectors q are in the reciprocal axes of the conventional cell.", "The vibrations are calculated without spin–orbit coupling, which can shift them with such heavy atoms.", "The remaining notes are on the crystal's structure and ground state.", "With spin–orbit coupling a gap in r²SCAN is usually too narrow, so it needn't be nearer the real one than the gap without."], "caution": "Some of these results are doubtful; see the notes after them.", "values": {"conductivity_W_per_m_K": 1.5, "conductivity_by_axis_W_per_m_K": {"a": 1.1, "b": 1.5, "c": 1.9}, "isotopically_pure_conductivity_W_per_m_K": 1.5, "conductivity_in_100_nm_grains_W_per_m_K": 1.3, "lattice_thermal_diffusivity_mm2_per_s": 0.66, "isochoric_heat_capacity_MJ_per_m3_K": 2.27, "heat_carriers": {"median_free_path_nm": 6.2, "median_speed_km_per_s": 1.9, "median_lifetime_ps": 4.1, "percent_of_heat_capacity_that_carries_half_the_heat": 1.3}, "frequency_below_which_heat_is_carried_cm-1": {"50%": 42, "90%": 403}, "percent_of_heat_by_frequency_cm-1": {"0 to 100": 67, "100 to 200": 10, "200 to 300": 8, "300 to 400": 6, "400 to 500": 5, "500 to 600": 3, "over 600": 3}, "percent_of_heat_by_branch": {"1": 18, "2": 23, "3": 20, "4": 1, "5": 1, "6": 1, "7 to 48": 36}, "modes_that_carry_the_most_heat": [{"branch": 1, "at": "q = (0, 1/9, 0)", "equivalent_wavevectors": 2, "frequency_cm-1": 16, "speed_km_per_s": 2.3, "lifetime_ps": 56, "percent_of_heat": 3.6}, {"branch": 3, "at": "q = (0, 1/9, 0)", "equivalent_wavevectors": 2, "frequency_cm-1": 27, "speed_km_per_s": 3.6, "lifetime_ps": 22, "percent_of_heat": 3.5}, {"branch": 1, "at": "q = (1/3, 1/9, 0)", "equivalent_wavevectors": 4, "frequency_cm-1": 19, "speed_km_per_s": 1.9, "lifetime_ps": 42, "percent_of_heat": 3.1}, {"branch": 3, "at": "q = (0, 1/9, 1/9)", "equivalent_wavevectors": 4, "frequency_cm-1": 37, "speed_km_per_s": 3.6, "lifetime_ps": 12, "percent_of_heat": 3.1}, {"branch": 2, "at": "q = (0, 0, 1/9)", "equivalent_wavevectors": 2, "frequency_cm-1": 16, "speed_km_per_s": 2.2, "lifetime_ps": 47, "percent_of_heat": 2.8}, {"branch": 3, "at": "q = (1/3, 0, 0)", "equivalent_wavevectors": 2, "frequency_cm-1": 28, "speed_km_per_s": 3.8, "lifetime_ps": 16, "percent_of_heat": 2.8}, {"branch": 2, "at": "q = (1/3, 0, 1/9)", "equivalent_wavevectors": 4, "frequency_cm-1": 23, "speed_km_per_s": 2.2, "lifetime_ps": 25, "percent_of_heat": 2.5}, {"branch": 3, "at": "q = (0, 0, 1/9)", "equivalent_wavevectors": 2, "frequency_cm-1": 28, "speed_km_per_s": 3.8, "lifetime_ps": 13, "percent_of_heat": 2.4}], "heat_capacity_weighted_anharmonic_linewidth_percent_of_frequency": 4.7, "cubic_forces_at_classical_thermal_displacements_percent_of_harmonic": 15, "four_phonon_percent_of_heat_carrying_phonons_scattering": 19, "tunnelling_percent_of_conductivity": 26}, "structure": {"cell": {"a": 15.722, "b": 5.519, "c": 5.401}, "sites": [["Bi", "8b", 0.1684, 0.2193, 0], ["Ge", "4a", 0, 0.3138, 0.4578], ["O", "4a", 0, 0.4163, 0.7719], ["O", "8b", 0.0959, 0.1682, 0.4065], ["O", "8b", 0.2481, 0.0146, 0.7236]], "relaxed_in": "r²SCAN", "starting_structure": "a calculated one from the Materials Project"}, "ground_state": {"method": "r²SCAN", "program": "dft", "energy_above_hull_meV_per_atom": 9, "magnetic_order": "none"}, "notes_on_the_results": {"notes": ["The conductivity would be 19% higher without four-phonon scattering, and unchanged in the relaxation-time approximation.", "Our own correction for the longest sound waves, which phono3py's mesh samples poorly, gives 10% of the conductivity.", "At 300 K its phonons are strongly damped. Heat then also shifts their frequencies, which is left out, and can change the value by a third or more.", "A separate calculation of its harmonic spectrum, by frozen waves, found no imaginary mode at its own wavevectors.", "The remaining notes are on the crystal's structure and ground state.", "Learned potentials relaxed some other structures of this formula and put them higher, and DFT didn't calculate them, so one may still be lower.", "Without spin–orbit coupling, a wide gap in r²SCAN of an oxide of Bi is typically within about 10% of the measured edge of absorption."]}, "run_times": {"this_property": ["Drawing of randomly displaced supercells: 2 s on 4 vCPUs (AMD EPYC).", "r²SCAN single point, 60 runs: from 8 s (64 atoms, 6 k-points) to 19 s (80 atoms, 6 k-points) on 16 vCPUs (AMD EPYC), summing to 13 min.", "r²SCAN single point, 30 runs: from 14 s (48 atoms, 4 k-points) to 27 s (64 atoms, 4 k-points) on 4 vCPUs (AMD EPYC), summing to 11 min.", "r²SCAN DFPT permittivity and Born charges with their ground state (16 atoms, 36 k-points, 36-point k-mesh for the density and further k-points of its own for the field's response): 16 s on 16 vCPUs (AMD EPYC).", "phono3py and FourPhonon, phonon Boltzmann transport with three-phonon scattering and randomly sampled four-phonon processes, after a fit of force constants to given forces (16 atoms, 486 three-phonon q-points): 4.0 min on 16 vCPUs (AMD EPYC).", "Together these used 5.2 vCPU-hours."]}}